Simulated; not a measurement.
{"formula": "LiMnF5", "space_group": "Pmmn", "property": "magnetocrystalline anisotropy and orbital moments", "method": {"name": "r²SCAN with spin–orbit coupling, in the projected form, by second variation", "program": "dft", "known_error": "On insulators with first-row d³ or high-spin d⁵ ions in our tests, it missed the measured anisotropy by up to 0.35 meV per magnetic atom. On eight of those in the DFT code, second variation missed by up to 0.13 meV, which was half of that crystal's measured value, and gave the wrong sign for one with a tiny anisotropy. r²SCAN has no unique form for spins that can tilt. On 60 random magnets with small cells, in the DFT code but with older PAW data and coarser k-meshes, the spin–orbit part in its multicollinear form, which we trust less, differed from the projected form's by a median of 21%, and had the other sign for 6. In the projected form, second variation came within 10% of self-consistent runs for 56 of the 58 of those that had both."}, "notes": ["These values belong to the calculated collinear order, which may well not be the real one, and another order would have others.", "The anisotropy is for 0 K, and includes the dipolar energy. We haven't tested the orbital moments against measurements.", "An element's sites are numbered as they come in the structure.", "The remaining notes are on the crystal's structure and ground state.", "In our tests on five chlorides and bromides, the gap in r²SCAN with a U was up to 1.5 eV too narrow. We have tested no fluoride, whose gap may be several eV too narrow.", "r²SCAN+U can choose the wrong magnetic order, or give one to a crystal that really has none."], "values": {"anisotropy_constant_MJ_per_m3": 0.0089, "anisotropy_energy_meV_per_magnetic_atom": 0.0048, "easy_axis": "[302]", "hard_axis": "[−0.21 0 1]", "direction_is_clear_of_the_known_error": false, "orbital_moments_μB": {"spins along [302]": {"Mn": -0.02, "F2": 0.002, "F3": 0.0}, "spins along b": {"Mn": -0.021, "F2": 0.0, "F3": 0.002}}}, "structure": {"origin_choice": 2, "cell": {"a": 6.554, "b": 7.02, "c": 3.719}, "sites": [["Li", "2a", 0.25, 0.25, 0.0596], ["Mn", "2b", 0.25, 0.75, 0.2494], ["F", "2b", 0.25, 0.75, 0.7513], ["F", "4e", 0.25, 0.0037, 0.2523], ["F", "4f", 0.0225, 0.25, 0.7482]], "relaxed_in": "r²SCAN+U (U = 1.7 eV on Mn)", "starting_structure": "a calculated one from the Materials Project"}, "ground_state": {"method": "r²SCAN+U", "program": "dft", "energy_above_hull_meV_per_atom": 36, "magnetic_order": "antiferromagnetic"}, "notes_on_the_results": {"notes": ["In the calculated order, spins are opposed in all of the Mn–Mn pairs at 3.72 Å and in half at 5.15 Å. The real crystal's pattern can be another.", "Spin–orbit coupling is added to the collinear state by second variation. In r²SCAN the spin moments within atomic spheres are Mn ±2.37, F2 ±0.06, F3 ±0.05 μB. This calculation leaves out the U, so its moments and gap differ from the ground state's. Without spin–orbit coupling, and on a rough k-mesh, the gap is about 1.9 eV.", "The easiest direction comes out as [302]. Spins along b cost 0.0048 meV per magnetic atom more, and along [−0.21 0 1], the hardest, 0.0196. The barrier between the first two is K = 0.0089 MJ/m³, to within about 0.0002 from the k-points and their smearing. K is less than semilocal functionals usually miss by in an insulator, so which direction is easier isn't settled. The order has less symmetry than the crystal, and these directions are for one of its domains.", "In meV per magnetic atom, the energy along b less that along [302] is made of +0.0069 from spin–orbit coupling in second variation and −0.0022 from the dipolar fields between the atoms (without a sample's shape). Half the change in each element's spin–orbit energy is Li +0.0000, Mn +0.0018, F +0.0047. That splits what two elements cause together equally between them, and would add up to the first part if second order were exact.", "Orbital moments are means over a site's atoms, projected on orthogonalised (Löwdin) atomic orbitals, in second variation, and positive where parallel to the atom's spin.", "The dipolar part is summed over the spin density of the run without spin–orbit coupling. It leaves out each atom's field on itself, taking an atom to be all the points that lie nearest to it. With touching spheres as the atoms, it would be −0.0013 meV per magnetic atom, in place of −0.0022.", "In its projected form, r²SCAN sees the spin density only along the direction that is being tested, so a tilt of the spins away from that direction has no exchange field.", "The finest k-mesh has 288 points, with a smearing of 0.05 eV. The directions are compared by their free energies at that smearing. The PAW data and the cutoff, of 627 eV, are the defaults of the DFT code.", "The remaining notes are on the crystal's structure and ground state.", "Another structure of this formula, one from the Materials Project in space group P-1, lies 14 meV per atom below the crystal."]}, "run_times": {"this_property": ["r²SCAN single point (28 atoms, 36 k-points, spin-polarised): 41 s on 4 vCPUs (Intel Xeon).", "NumPy and SciPy, dipolar sum over the spin density: 31 s on 4 vCPUs (Intel Xeon).", "r²SCAN single point with force-theorem magnetic anisotropy, continued from the converged state (28 atoms, 36 k-points, 288-point k-mesh for the non-self-consistent bands, spin-polarised): 10 min on 4 vCPUs (Intel Xeon).", "Together these used 46 vCPU-minutes."]}}